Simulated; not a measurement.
{"formula": "Sc8InS4", "space_group": "I4/m", "property": "plasma frequency and Fermi velocity", "method": {"name": "r²SCAN", "program": "The DFT code and BoltzTraP2 26.3.1", "known_error": "In our tests on 28 metals, its plasma frequencies missed the measured ones by 13% in the median and were mostly too high, most of all in the magnets Fe and FeSn, at 1.7 and 2.6 times the measured."}, "notes": ["BoltzTraP2 interpolated the bands from 114 irreducible k-points. The sums over the Fermi surface are at 300 K, without spin–orbit coupling. The plasma frequency is Drude's, unscreened. All electrons are taken to have one mean free path λ, which isn't calculated. Correlations that make electrons heavier are left out."], "values": {"plasma_frequency_eV": 1.99, "rms_fermi_velocity_1e5_m_per_s": 3.04, "resistivity_times_mean_free_path_1e-16_ohm_m2": 42.1, "lowest_plasma_frequency_eV": 1.62, "highest_plasma_frequency_eV": 2.57, "resistivity_times_mean_free_path_along_best_axis_1e-16_ohm_m2": 27.0, "resistivity_times_mean_free_path_along_worst_axis_1e-16_ohm_m2": 58.6}, "structure": {"cell": {"a": 12.185, "c": 3.622}, "sites": [["Sc", "8h", 0.0453, 0.3461, 0], ["Sc", "8h", 0.3321, 0.3699, 0], ["In", "2a", 0, 0, 0], ["S", "8h", 0.1561, 0.6876, 0]], "relaxed_in": "r²SCAN", "starting_structure": "a calculated one from the Alexandria database"}, "ground_state": {"method": "r²SCAN", "program": "dft", "energy_above_hull_meV_per_atom": 81, "magnetic_order": "none"}, "notes_on_the_results": {"notes": ["The plasma frequency is 1.62 eV in the ab plane and 2.57 along c, with a root mean square of 1.99. On their own k-mesh, these sums have 0.34 states per eV and atom at the Fermi level.", "The resistivity times λ is 58.6 × 10⁻¹⁶ Ω m² in the ab plane and 27.0 along c, with a harmonic mean of 42.1."]}, "run_times": {"this_property": ["r²SCAN single point with band energies, 3 runs (13 atoms, 192 k-points): from 9 s (bands at 53 k-points) to 19 s (bands at 320 k-points) on 16 vCPUs (AMD EPYC), summing to 38 s.", "BoltzTraP2, band interpolation and Boltzmann transport, 2 runs (13 atoms, 8 bands): 3 s (53 irreducible k-points) and 3 s (114 irreducible k-points) on 4 vCPUs (Intel Xeon).", "Together these used 11 vCPU-minutes."]}}